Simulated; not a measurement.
{"formula": "Mg2VN3", "space_group": "Cmc2_1", "property": "electric field gradients and quadrupole couplings", "method": {"name": "r²SCAN", "program": "dft", "known_error": "In our tests on 74 crystals, 83 quadrupole couplings of various elements lay typically 10% from the measured ones, and within 25% four times in five, though small ones can be far off."}, "notes": ["The gradients are for atoms at rest. Vzz is the tensor's principal value of largest size. A coupling is the size of eQVzz/h, for the isotope's tabulated quadrupole moment Q (Stone, IAEA, INDC(NDS)-0833, 2021). A site's number counts its element's sites in the structure's order.", "The remaining notes are on the crystal's structure and ground state.", "The gap in r²SCAN is typically 20 to 30% too narrow, by our tests."], "caution": "Some of these results are doubtful; see the notes after them.", "structure": {"cell": {"a": 9.849, "b": 5.788, "c": 5.05}, "sites": [["Mg", "8b", 0.1648, 0.1661, 0], ["V", "4a", 0, 0.3361, 0.4943], ["N", "4a", 0, 0.3641, 0.1296], ["N", "8b", 0.1484, 0.1839, 0.5824]], "relaxed_in": "r²SCAN", "starting_structure": "a calculated one from the Materials Project"}, "values": {"sites": {"Mg": {"Vzz_1e21_V_per_m2": 0.85, "asymmetry": 0.63, "isotope": "25Mg", "quadrupole_coupling_size_MHz": 4.08, "highest_NQR_line_MHz": 1.15}, "V": {"Vzz_1e21_V_per_m2": -4.09, "asymmetry": 0.65, "Vzz_axis": "along a", "isotope": "51V", "quadrupole_coupling_size_MHz": 5.14, "highest_NQR_line_MHz": 1.05}, "N1": {"Vzz_1e21_V_per_m2": -1.29, "asymmetry": 0.31, "isotope": "14N", "quadrupole_coupling_size_MHz": 0.637, "highest_NQR_line_MHz": 0.527}, "N2": {"Vzz_1e21_V_per_m2": 1.04, "asymmetry": 0.91, "isotope": "14N", "quadrupole_coupling_size_MHz": 0.516, "highest_NQR_line_MHz": 0.504}}}, "ground_state": {"method": "r²SCAN", "program": "dft", "energy_above_hull_meV_per_atom": 0, "magnetic_order": "none"}, "notes_on_the_results": {"notes": ["By Löwdin's projections, V's d orbitals hold 3.48 electrons, and dxy + dx²−y² − (dxz + dyz)/2 − dz² is −0.18, with z along the axis of Vzz. These counts move charge from anions to cations, so they compare only between sites with like neighbours, and to about 0.03 electron. A positive imbalance makes Vzz more positive, but uneven p orbitals, which aren't counted, often outweigh it.", "Where the asymmetry is near 1, Vzz's sign and axis say little."]}, "run_times": {"this_property": ["r²SCAN single point with electric field gradients (12 atoms, 256 k-points): 20 s on 4 vCPUs (AMD EPYC).", "r²SCAN single point (12 atoms, 256 k-points): 19 s on 4 vCPUs (AMD EPYC).", "Together these used 2.6 vCPU-minutes."]}}